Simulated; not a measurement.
{"formula": "C8H18MnN16O6", "space_group": "P-1", "property": "magnetocrystalline anisotropy and orbital moments", "method": {"name": "r²SCAN with spin–orbit coupling, in the projected form, by second variation", "program": "dft", "known_error": "On insulators with first-row d³ or high-spin d⁵ ions in our tests, it missed the measured anisotropy by up to 0.35 meV per magnetic atom. On eight of those in the DFT code, second variation missed by up to 0.13 meV, which was half of that crystal's measured value, and gave the wrong sign for one with a tiny anisotropy. r²SCAN has no unique form for spins that can tilt. On 60 random magnets with small cells, in the DFT code but with older PAW data and coarser k-meshes, the spin–orbit part in its multicollinear form, which we trust less, differed from the projected form's by a median of 21%, and had the other sign for 6. In the projected form, second variation came within 10% of self-consistent runs for 56 of the 58 of those that had both."}, "notes": ["These values belong to the calculated collinear order, which may well not be the real one, and another order would have others.", "The anisotropy is for 0 K, and includes the dipolar energy.", "The remaining notes are on the crystal's structure and ground state.", "Without a U, the gap in r²SCAN+rVV10 of a compound with moments on an open d shell can be several times too narrow.", "r²SCAN+rVV10 can choose the wrong magnetic order, or give one to a crystal that really has none."], "caution": "Some of these results are doubtful; see the notes after them.", "structure": {"cell": {"a": 6.159, "b": 6.675, "c": 12.06, "alpha": 84.2, "beta": 89.96, "gamma": 66.97}, "sites": [["Mn", "1a", 0, 0, 0], ["C", "2i", 0.281, 0.189, 0.6988], ["C", "2i", 0.3907, 0.7367, 0.5571], ["C", "2i", 0.432, 0.2476, 0.5165], ["C", "2i", 0.4625, 0.2058, 0.628], ["O", "2i", 0.0245, 0.7168, 0.9176], ["O", "2i", 0.3525, 0.3903, 0.1187], ["O", "2i", 0.373, 0.8023, 0.045], ["N", "2i", 0.0428, 0.8209, 0.244], ["N", "2i", 0.0642, 0.728, 0.6221], ["N", "2i", 0.0637, 0.2115, 0.6649], ["N", "2i", 0.1032, 0.1384, 0.8425], ["N", "2i", 0.1722, 0.7541, 0.5293], ["N", "2i", 0.2127, 0.6957, 0.7045], ["N", "2i", 0.3082, 0.1434, 0.8098], ["N", "2i", 0.4168, 0.6997, 0.6682], ["H", "2i", 0.0988, 0.7018, 0.8451], ["H", "2i", 0.107, 0.3303, 0.0899], ["H", "2i", 0.0826, 0.7697, 0.4504], ["H", "2i", 0.2673, 0.2718, 0.4738], ["H", "2i", 0.334, 0.5422, 0.0997], ["H", "2i", 0.4083, 0.3531, 0.1972], ["H", "2i", 0.3725, 0.8196, 0.3288], ["H", "2i", 0.4754, 0.8358, 0.0972], ["H", "2i", 0.4707, 0.744, 0.9813]], "relaxed_in": "r²SCAN+rVV10", "starting_structure": "a measured one from the Crystallography Open Database"}, "values": {"anisotropy_constant_MJ_per_m3": 0.0018, "anisotropy_energy_meV_per_magnetic_atom": 0.005, "easy_axis": "[0.73 1 −0.14]", "hard_axis": "[0.71 −0.35 1]", "direction_is_clear_of_the_known_error": false, "spin_magnetisation_T": 0.13}, "ground_state": {"method": "r²SCAN+rVV10", "program": "dft", "energy_above_hull_meV_per_atom": 234, "magnetic_order": "ferromagnetic", "kind_of_order_is_decided_in_this_method": false}, "notes_on_the_results": {"notes": ["Spin–orbit coupling is added to the collinear state by second variation. In r²SCAN the spin moments within atomic spheres are Mn 4.26 μB. Without spin–orbit coupling, and on a rough k-mesh, the gap is about 1.5 eV.", "The easiest direction comes out as [0.73 1 −0.14]. Spins along [1 −0.82 −0.13] cost 0.0050 meV per magnetic atom more, and along [0.71 −0.35 1], the hardest, 0.0246. The barrier between the first two is K = 0.0018 MJ/m³. K is less than semilocal functionals usually miss by in an insulator, so which direction is easier isn't settled.", "In meV per magnetic atom, the energy along [1 −0.82 −0.13] less that along [0.73 1 −0.14] is made of +0.0063 from spin–orbit coupling in second variation and −0.0013 from the dipolar fields between the atoms (without a sample's shape). Half the change in each element's spin–orbit energy is Mn +0.0043, C +0.0000, O +0.0022, N −0.0001, H +0.0000. That splits what two elements cause together equally between them, and would add up to the first part if second order were exact.", "Orbital moments projected on orthogonalised (Löwdin) atomic orbitals are all under 0.002 μB.", "The anisotropy field 2|K|/M would be 0.0344 T and the hardness 0.37, but no field, magnetic hardness or energy product is given as a value, since K's sign isn't settled.", "The dipolar part is summed over the spin density of the run without spin–orbit coupling. It leaves out each atom's field on itself, taking an atom to be all the points that lie nearest to it. With touching spheres as the atoms, it would be +0.0025 meV per magnetic atom, in place of −0.0013.", "In its projected form, r²SCAN sees the spin density only along the direction that is being tested, so a tilt of the spins away from that direction has no exchange field.", "The finest k-mesh has 192 points, with a smearing of 0.05 eV. The directions are compared by their free energies at that smearing. The PAW data and the cutoff, of 594 eV, are the defaults of the DFT code.", "The remaining notes are on the crystal's structure and ground state.", "Its volume ends 6% smaller than in the measured structure from which it began. The calculation leaves out thermal and zero-point expansion.", "The magnetic order is undecided, since the lowest states are too close to rank with confidence."]}, "run_times": {"this_property": ["r²SCAN single point (49 atoms, 24 k-points, spin-polarised): 1.7 min on 4 vCPUs (Intel Xeon).", "NumPy and SciPy, dipolar sum over the spin density: 69 s on 4 vCPUs (Intel Xeon).", "r²SCAN single point with force-theorem magnetic anisotropy, continued from the converged state, 2 runs (49 atoms, 24 k-points, spin-polarised): 2.7 min and 11 min (192-point k-mesh for the non-self-consistent bands) on 4 vCPUs (Intel Xeon).", "Together these used 66 vCPU-minutes."]}}